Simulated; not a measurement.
{"formula": "Sr2Cu2ZrS5", "space_group": "C2/m", "property": "Seebeck coefficient against doping and temperature", "of": {"carriers": "holes"}, "method": {"name": "Boltzmann equation at a constant relaxation time, on HSE06's bands with spin–orbit coupling, as our own script fitted them to its levels and r²SCAN's", "program": "The DFT code and BoltzTraP2 26.3.1", "known_error": "In our tests on 16 doped crystals with gaps under 1 eV in r²SCAN, it missed 66 measured coefficients by 20 μV/K in the median, and nine in ten by under 70."}, "notes": ["BoltzTraP2 interpolated the bands from 243 k-points that symmetry leaves distinct, and misses further points near the edges by about 2 meV.", "Each mass is that of one parabolic band with as many holes and the same conductivity or Seebeck coefficient. Those are of the holes alone, and count the undoped crystal's own among them.", "The values without an axis are for grains of all orientations side by side. In so low a symmetry the axes are the conductivity's principal ones, which are found anew at each doping and temperature.", "While one sign of carrier conducts, the coefficient depends on how the relaxation time changes with energy, and not on its length. The second set of values has scattering in proportion to the density of states, which in doped crystals missed measurements by more, nearly always falling short, and sometimes had the wrong sign.", "Doping only moves the Fermi level in the static crystal's bands, which is crude at 10²¹ per cm³. Phonon drag and polarons are left out, and whether the crystal can be so doped or so heated isn't calculated.", "The remaining notes are on the crystal's structure and ground state.", "r²SCAN puts Cu's and Ag's filled d levels too high, so such a compound's gap is typically 0.6 to 1.1 eV too narrow, and can close."], "caution": "Some of these results are doubtful; see the notes after them.", "structure": {"cell": {"a": 13.078, "b": 3.877, "c": 9.118, "beta": 116.47}, "sites": [["Sr", "4i", 0.1741, 0, 0.7021], ["Cu", "4i", 0.4444, 0, 0.7079], ["Zr", "2a", 0, 0, 0], ["S", "2d", 0, 0.5, 0.5], ["S", "4i", 0.1536, 0, 0.3011], ["S", "4i", 0.385, 0, 0.057]], "relaxed_in": "r²SCAN", "starting_structure": "a calculated one, made by putting other elements into a structure from the Materials Project or the Crystallography Open Database and relaxing it with the learned potential PET-OMat"}, "values": {"net_doping_per_cm3": [1e+18, 1e+19, 1e+20, 1e+21], "seebeck_coefficient_microvolt_per_K": {"300 K": [496, 305, 156, 61], "600 K": [639, 442, 258, 104], "900 K": [424, 503, 314, 138]}, "seebeck_coefficient_with_scattering_by_density_of_states_microvolt_per_K": {"300 K": [400, 209, 65, 32], "600 K": [525, 330, 154, 55], "900 K": [182, 399, 220, 80]}, "seebeck_coefficient_by_axis_microvolt_per_K": {"best conducting": {"300 K": [470, 278, 132, 65], "600 K": [619, 423, 281, 104], "900 K": [260, 519, 323, 133]}, "second": {"300 K": [550, 359, 192, 63], "600 K": [672, 474, 244, 110], "900 K": [620, 495, 312, 148]}, "third": {"300 K": [491, 299, 141, 34], "600 K": [608, 411, 224, 78], "900 K": [460, 473, 283, 120]}}, "conductivity_over_relaxation_time_1e18_per_ohm_m_s": {"300 K": [0.035, 0.35, 3.1, 26], "600 K": [0.029, 0.29, 2.8, 24], "900 K": [0.036, 0.25, 2.5, 22]}, "conductivity_over_relaxation_time_by_axis_1e18_per_ohm_m_s": {"best conducting": {"300 K": [0.059, 0.57, 4.3, 39], "600 K": [0.04, 0.39, 3.6, 36], "900 K": [0.054, 0.34, 3.4, 32]}, "second": {"300 K": [0.03, 0.3, 3.5, 30], "600 K": [0.035, 0.35, 3.6, 29], "900 K": [0.043, 0.33, 3.1, 27]}, "third": {"300 K": [0.017, 0.17, 1.5, 7.6], "600 K": [0.012, 0.12, 1.1, 6.9], "900 K": [0.013, 0.092, 0.87, 6.2]}}, "undoped_seebeck_coefficient_microvolt_per_K": {"600 K": -155, "900 K": -102}, "undoped_seebeck_coefficient_with_scattering_by_density_of_states_microvolt_per_K": {"600 K": -382, "900 K": -304}, "undoped_seebeck_coefficient_by_axis_microvolt_per_K": {"best conducting": {"600 K": -383, "900 K": -310}, "second": {"600 K": 203, "900 K": 309}, "third": {"600 K": 226, "900 K": 142}}, "undoped_conductivity_over_relaxation_time_1e18_per_ohm_m_s": {"600 K": 0.00076, "900 K": 0.029}, "undoped_conductivity_over_relaxation_time_by_axis_1e18_per_ohm_m_s": {"best conducting": {"600 K": 0.0014, "900 K": 0.055}, "second": {"600 K": 0.00063, "900 K": 0.023}, "third": {"600 K": 0.00025, "900 K": 0.0084}}, "undoped_carriers_of_each_sign_per_cm3": {"600 K": 1.1e+16, "900 K": 4.6e+17}, "fermi_level_below_the_valence_band_top_eV": {"300 K": [-0.08, -0.02, 0.07, 0.22], "600 K": [-0.23, -0.11, 0.02, 0.2], "900 K": [-0.41, -0.24, -0.06, 0.18]}, "conductivity_mass_in_electron_masses": {"300 K": [0.8, 0.81, 0.92, 1.1], "600 K": [0.97, 0.98, 1.0, 1.2], "900 K": [1.1, 1.1, 1.1, 1.3]}, "seebeck_mass_in_electron_masses": {"300 K": [1.0, 1.1, 1.4, 2.1], "600 K": [1.5, 1.6, 1.7, 1.9], "900 K": [1.7, 1.7, 1.8, 1.8]}, "highest_power_factor_over_relaxation_time_1e10_W_per_m_K2_s": {"300 K": 11, "600 K": 28, "900 K": 42}, "doping_at_that_power_factor_per_cm3": {"300 K": 6e+20, "600 K": 6e+20, "900 K": 7e+20}, "seebeck_coefficient_at_that_power_factor_microvolt_per_K": {"300 K": 83, "600 K": 138, "900 K": 160}, "with_a_coefficient_of_at_least_100_microvolt_per_K": {"highest_power_factor_over_relaxation_time_1e10_W_per_m_K2_s": {"300 K": 10}, "doping_at_that_power_factor_per_cm3": {"300 K": 4e+20}, "seebeck_coefficient_at_that_power_factor_microvolt_per_K": {"300 K": 101}}, "gap_of_these_bands_eV": 0.91}, "ground_state": {"method": "r²SCAN", "program": "dft", "energy_above_hull_meV_per_atom": 0, "magnetic_order": "none"}, "notes_on_the_results": {"notes": ["The bands are r²SCAN's, corrected by a fit to HSE06's own levels at 42 k-points. Near the edges the fit misses a point that is left out of it by about 7 meV, on average.", "The bands have a gap of 0.91 eV, against a gap of 0.29 eV in r²SCAN with spin–orbit coupling. HSE06 was made self-consistent on a thin k-mesh, which can widen a narrow gap by about 0.05 eV.", "Within 0.3 eV of their top, the valence bands have maxima at Γ (one valley) and at Γ (one valley, 0.07 eV lower). Near the valence band's top the fit misses one of HSE06's own levels by 41 meV, so a valley there may be only the fit's, and the holes' masses and coefficients may be well off.", "The undoped crystal's own electrons and holes change the coefficient by 10 μV/K or more up to 10¹⁸ per cm³ at 900 K, and the second set's often at heavier doping and lower temperature too. Those values hang on the gap, and on giving electrons and holes the same relaxation time.", "The undoped values hang on the gap, and the coefficient above all on the assumption that electrons and holes have the same relaxation time. At 600 K they hold only for a perfect crystal, since a real one's defects can outnumber so few carriers. At 300 K the gap is too wide for the sums to give them.", "The highest power factor is sought among the dopings of 10¹⁷ to 10²¹ per cm³ that give the coefficient the carriers' own sign, and leave the Fermi level within 0.5 eV of the gap. At 300 K its coefficient is under 100 μV/K in size, so the carriers' own conduction of heat would leave a poor thermoelectric."]}, "run_times": {"this_property": ["r²SCAN+SOC single point with band energies, 6 runs (10 atoms, 108 k-points): from 13 s (bands at 4 k-points) to 32 s (bands at 117 k-points) on 16 vCPUs (AMD EPYC), summing to 2.2 min.", "Gaussian-process model of a hybrid's correction to the bands, 3 runs: 1 s each on 4 vCPUs (AMD EPYC), summing to 3 s.", "HSE06+SOC single point with band energies, 2 runs (10 atoms, 24 k-points, light settings): 80 s (bands at 18 k-points) and 93 s (bands at 13 k-points) on 16 vCPUs (AMD EPYC).", "BoltzTraP2, band interpolation and Boltzmann transport (10 atoms, 6 bands, 243 irreducible k-points): 4 s on 4 vCPUs (AMD EPYC).", "BoltzTraP2, band interpolation and search for valleys (10 atoms, 6 bands, 243 irreducible k-points): 6 s on 4 vCPUs (AMD EPYC).", "Together these used 82 vCPU-minutes."]}}